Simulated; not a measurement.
{"what": "The passage of one Sr atom through graphene with a divacancy.", "series": ["Metals through graphene with a divacancy (the metal changes)", "Sr through openings in graphene (the opening changes)", "Sr through sheets with a divacancy (the sheet changes)"], "method": "Plane-wave PAW DFT in our DFT code, with a smooth cutoff about 390 eV, Gaussian smearing of 0.05 eV, a dipole correction and a search for lower electronic states at each minimum and top. Structures, and every value that names no other method, are from r²SCAN+rVV10 on a shifted 2×2 k-mesh, at its own lattice constant. The values of HSE06+rVV10, rev-vdW-DF2, RPBE are single points at those structures, and not their own minima or saddles. HSE06's rVV10 has our DFT code's own fitted damping. RPBE has no dispersion. Each value under energies includes the change that r²SCAN+rVV10 gave on a shifted 4×4 k-mesh. The periodic cell is neutral, with one guest, and the sheet free-standing, with no substrate, metal film or field. Energies are static, with no zero-point or thermal terms, and with collinear spin and no spin–orbit coupling.", "search": "The learned potential PET-MAD-S 1.6 proposed the structures: it dropped the atom on up to ten spots of each face (or of one, where they're alike) and put it at 16 random places in the sheet, all within 2.5 Å of the defect's middle, and relaxed 12 ways through, of which 1 had its minima relaxed in DFT. The minima and tops given here were then relaxed in r²SCAN+rVV10, with every atom free and the cell fixed, the tops by a climbing elastic band. The atom was also dropped into the widest channel in r²SCAN+rVV10 itself. The path is the lowest over all those hops, which may be joined through copies by symmetry. Hops that looked far lower than the highest weren't climbed. No path was tried on which the atom stays behind in place of one of the sheet's, so a lower route may exist.", "lab_check": "The barriers are unchecked, as we found no measured one for a metal's passage through a known opening. Against related measurements, mostly on supported sheets or bulk crystals, r²SCAN+rVV10 missed two of our marks. Taking a top under the free atom's energy plus 0.3 eV as passable, it gave 4 of 5 reported outcomes (3 of them inferred with DFT's help), but not the only one that was blocked, Au at bilayer silica. For K on graphene it gave a binding 46% (0.46 eV) stronger, and a height just over 7% lower, than those on graphite, against marks of 25% and 7%. It met our marks on 6 bond lengths in graphene's holes (1.2% off on average; 4 are EXAFS fits of N-doped carbon powders) and on adatoms' sites and magnetism (5 of 6 right, but not Co's site).", "known_errors": "The search can miss a lower path or minimum. A second one, with other random starts and twice the effort, moved 5 of 58 random cases' barriers by over 0.1 eV: one down by 0.4 eV (53%), and four up by 8 to 14%. Another learned potential led DFT to a barrier over 0.1 eV lower in 2 of 27 (by 4 to 5%), and to such a deeper minimum in 1 of 28 (by 7% of its binding). Cells about twice as large moved 10 barriers by 0.05 eV on average (1.5% of their mean, but 45% of the smallest), and their binding energies by up to 7%, though the cases that depend most on the k-mesh weren't among them. In 4 cases VASP, on the same structures, differed by up to 0.02 eV in the barrier (at most 8%) and up to 0.13 eV in the binding energy (29% of that one).", "definitions": "A minimum counts if the guest has pulled none of the sheet's atoms from its place and lies within 3.3 Å of the defect's axis, or else only where no other was found. A landing is the lowest such one that an atom dropped from that side relaxed into, which can lie within the sheet, or at which the proposed paths stopped at over 0.5 Å from the middle on that side, if the way from there has the same top. A barrier is the path's top over that landing, so it leaves out the energy to get away again afterwards. The binding energy is the free atom's and the empty sheet's, less that of the deepest minimum that counts, which needn't lie on the path. A height is over the sheet's middle plane, as that lies about the atom. The solid metal is fcc Sr.", "empty_sheet": {"cell": "C70", "unstrained_lattice_constant_A": 2.455, "faces_are_alike": true, "widest_straight_channel_radius_to_the_nuclei_A": 1.77, "buckling_A": 0.01, "cell_moment_muB": {"r²SCAN+rVV10": 0.0, "HSE06+rVV10": 0.0, "rev-vdW-DF2": 0.0, "RPBE": 0.0}, "work_function_of_the_upper_face_eV": 4.47, "about": "This is the lowest form that was found from starts near the plain cut. One whose atoms have hopped to other sites could be lower.", "largest_move_as_the_opening_relaxed_A": 0.34}, "free_atom_moment_muB": {"r²SCAN+rVV10": 0.0, "HSE06+rVV10": 0.0, "rev-vdW-DF2": 0.0, "RPBE": 0.0}, "outcome": "In r²SCAN+rVV10 the cell's moment is 0 μB at the upper landing and 2 at the top, so the barrier assumes that the spin changes freely on the way.", "energies": {"barrier_from_above_eV": {"r²SCAN+rVV10": 4.55, "HSE06+rVV10": 4.98, "rev-vdW-DF2": 4.62, "RPBE": 4.77}, "binding_energy_eV": {"r²SCAN+rVV10": 3.33, "HSE06+rVV10": 3.22, "rev-vdW-DF2": 2.79, "RPBE": 2.25}, "top_over_the_free_atom_eV": {"r²SCAN+rVV10": 1.22, "HSE06+rVV10": 1.76, "rev-vdW-DF2": 1.83, "RPBE": 2.52}, "deepest_minimum_over_the_solid_metal_eV": {"r²SCAN+rVV10": -1.35}, "top_over_the_solid_metal_eV": {"r²SCAN+rVV10": 3.2}, "deepest_minimum_over_an_adatom_on_the_perfect_sheet_eV": {"r²SCAN+rVV10": -2.08, "HSE06+rVV10": -2.2, "rev-vdW-DF2": -1.86, "RPBE": -1.89}, "top_over_an_adatom_on_the_perfect_sheet_eV": {"r²SCAN+rVV10": 2.48, "HSE06+rVV10": 2.78, "rev-vdW-DF2": 2.76, "RPBE": 2.89}}, "agreement": {"barrier_from_above": "The 4 functionals span 0.43 eV (9% of r²SCAN+rVV10's value), and agree on the sign.", "binding_energy": "The 4 functionals span 1.08 eV (32% of r²SCAN+rVV10's value), and agree on the sign.", "top_over_the_free_atom": "The 4 functionals span 1.30 eV (107% of r²SCAN+rVV10's value), and agree on the sign."}, "rates": {"about": "log₁₀ of the passages a second of an atom at the upper landing, by Arrhenius's law with an assumed, and not calculated, attempt frequency of 10¹³ per second. It leaves out getting away on the far side, and the atom's leaving by easier ways.", "at_100_C": {"r²SCAN+rVV10": -48.5, "HSE06+rVV10": -54.3, "rev-vdW-DF2": -49.4, "RPBE": -51.4, "spread_in_decades": 5.8}, "at_400_C": {"r²SCAN+rVV10": -21.1, "HSE06+rVV10": -24.3, "rev-vdW-DF2": -21.6, "RPBE": -22.7, "spread_in_decades": 3.2}}, "landing_from_above": {"height_A": 1.93, "nearest_neighbours_A": {"C": [2.62, 2.62, 2.62, 2.62]}, "guest_hirshfeld_moment_muB": 0.0, "guest_bader_charge_e": 1.53, "largest_move_of_a_sheet_atom_A": 0.08, "cell_moment_muB": {"r²SCAN+rVV10": 0.0, "HSE06+rVV10": 0.0, "rev-vdW-DF2": 0.0, "RPBE": 0.0}, "work_function_of_the_upper_face_eV": 2.73}, "top_of_the_path": {"height_A": -0.0, "nearest_neighbours_A": {"C": [2.26, 2.26, 2.26, 2.26, 2.76, 2.76, 2.76, 2.76]}, "guest_hirshfeld_moment_muB": 0.18, "guest_bader_charge_e": 1.41, "sheet_bonds_opened": ["C–C from 1.81 to 3.29 Å", "C–C from 1.81 to 3.29 Å"], "largest_move_of_a_sheet_atom_A": 1.02, "cell_moment_muB": {"r²SCAN+rVV10": 2.0, "HSE06+rVV10": 2.0, "rev-vdW-DF2": 2.0, "RPBE": 2.0}, "work_function_of_the_upper_face_eV": 4.39, "energy_of_bending_the_sheet_alone_eV": 5.01}, "path": {"about": "From above to below, in r²SCAN+rVV10, without the finer mesh. Energies count from the landing from above, and the images' include the smearing's entropy.", "steps": [{"minimum_eV": 0.0, "height_A": 1.93, "nearest_neighbours_A": {"C": [2.62, 2.62, 2.62, 2.62]}}, {"hop": "climbed", "top_eV": 4.56, "images_height_A": [1.93, 1.8, 1.74, 1.48, -0.0, -1.46, -1.73, -1.76, -1.93], "images_eV": [0.0, 0.7, 0.75, 1.86, 4.56, 1.93, 0.77, 0.66, 0.0], "images_cell_moment_muB": [0.0, 0.0, 0.0, 0.0, 2.0, 0.0, 0.0, 0.0, 0.0]}, {"minimum_eV": 0.0, "height_A": -1.93, "nearest_neighbours_A": {"C": [2.62, 2.62, 2.62, 2.62]}}], "crosses_this_far_from_the_axis_A": 0.0}, "structures": {"about": "Cartesian positions in Å, from r²SCAN+rVV10, of the guest and of 24 of the sheet's atoms about its way.", "cell": [[14.728, 0.0, 0.0], [-7.364, 12.755, 0.0], [0.0, 0.0, 14.0]], "empty": ["C -1.94 2.46 0.00", "C -0.87 1.54 0.00", "C -1.89 3.87 0.00", "C 1.89 -3.87 0.01", "C 0.87 -1.54 0.00", "C 1.94 -2.46 0.00", "C 1.77 0.02 0.00", "C 3.10 -0.45 0.00", "C 0.43 2.20 0.00", "C 1.69 1.48 0.00", "C 0.53 3.72 0.00", "C 3.20 -1.84 0.01", "C 4.29 0.30 0.00", "C 2.95 2.32 0.00", "C 4.23 1.71 0.00", "C -4.29 -0.30 0.00", "C -2.95 -2.32 0.00", "C -3.10 0.45 0.00", "C -1.77 -0.02 0.00", "C -3.20 1.84 0.00", "C -0.53 -3.72 0.00", "C 0.64 -4.52 0.00", "C -1.69 -1.48 0.00", "C -0.43 -2.20 0.00"], "landing_from_above": ["Sr 0.00 0.00 1.90", "C -1.97 2.46 -0.03", "C -0.92 1.49 -0.05", "C -1.90 3.86 -0.01", "C 1.90 -3.86 0.00", "C 0.92 -1.49 -0.05", "C 1.97 -2.46 -0.03", "C 1.75 -0.05 -0.05", "C 3.11 -0.48 -0.03", "C 0.44 2.19 -0.02", "C 1.67 1.47 -0.02", "C 0.53 3.71 0.01", "C 3.22 -1.86 -0.03", "C 4.29 0.29 -0.01", "C 2.95 2.31 0.01", "C 4.23 1.70 0.00", "C -4.29 -0.29 -0.01", "C -2.95 -2.31 0.01", "C -3.11 0.48 -0.03", "C -1.75 0.05 -0.05", "C -3.22 1.86 -0.03", "C -0.53 -3.71 0.01", "C 0.64 -4.52 0.01", "C -1.67 -1.47 -0.02", "C -0.44 -2.19 -0.02"], "top_of_the_path": ["Sr 0.00 0.00 0.00", "C -1.83 2.50 -0.37", "C -0.65 1.97 -0.90", "C -1.84 3.92 -0.26", "C 1.84 -3.92 0.26", "C 0.65 -1.97 0.89", "C 1.83 -2.50 0.37", "C 2.03 0.42 -0.90", "C 3.08 -0.34 -0.37", "C 0.62 2.56 -0.82", "C 1.91 1.82 -0.82", "C 0.63 3.95 -0.50", "C 3.03 -1.75 0.00", "C 4.32 0.37 -0.26", "C 3.11 2.52 -0.50", "C 4.32 1.79 -0.34", "C -4.32 -0.37 0.26", "C -3.11 -2.52 0.50", "C -3.08 0.34 0.36", "C -2.03 -0.42 0.89", "C -3.03 1.75 0.00", "C -0.63 -3.95 0.50", "C 0.61 -4.63 0.34", "C -1.91 -1.82 0.82", "C -0.62 -2.56 0.82"]}, "run_times": ["relaxation with r²SCAN+rVV10 in our DFT code (2 atoms): 4 s on 8 vCPUs (AMD EPYC).", "starting structures, relaxed by the learned potential PET-MAD-S 1.6 (70 atoms): 71 s on 4 vCPUs (AMD EPYC).", "r²SCAN+rVV10 relaxations in our DFT code, with searches for lower electronic states, 20 runs (70 to 71 atoms): 85 to 337 s each on 16 vCPUs (AMD EPYC, Intel Xeon).", "a search for resting places and paths, by the learned potential PET-MAD-S 1.6 (71 atoms): 463 s on 8 vCPUs (Intel Xeon).", "r²SCAN+rVV10 climbing elastic band in our DFT code, with a search for lower electronic states at its top, 2 runs (71 atoms): 651 to 4,479 s each on 16 vCPUs (Intel Xeon).", "single points in our DFT code, with searches for lower electronic states, by r²SCAN+rVV10, rev-vdW-DF2, RPBE, 4 runs (1 to 71 atoms): 44 to 490 s each on 16 vCPUs (AMD EPYC, Intel Xeon).", "HSE06+rVV10 single point in our DFT code, started from r²SCAN+rVV10's, with searches for lower electronic states, 2 runs (71 atoms): 27 to 56 s each on one H100.", "single points in our DFT code, with searches for lower electronic states, by r²SCAN+rVV10 (70 atoms): 171 s on 16 vCPUs (Intel Xeon).", "HSE06+rVV10 single point in our DFT code, started from r²SCAN+rVV10's, with searches for lower electronic states, 2 runs (1 to 70 atoms): 22 to 30 s each on one H200.", "r²SCAN+rVV10 relaxation of the solid metal in our DFT code (1 atoms): 102 s on 8 vCPUs (AMD EPYC)."]}